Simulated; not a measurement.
{"formula": "BP", "crystal": "BP", "space_group": "F-43m", "property": "how much a point defect lowers the lattice thermal conductivity", "of": {"defect": "Al between the atoms", "charge": 3, "unpaired_electrons": 0, "masses_amu": {"Al": 27.0}, "1e20_per_cm3_as_percent_of_the_atoms": 0.12}, "series": ["Defects between the atoms in BP, at a charge of +3, as scatterers of heat", "Al between the atoms in BP, at each charge, as a scatterer of heat", "Al between the atoms in different crystals, at a charge of +3, as a scatterer of heat"], "method": {"programs": "VASP 6.6.1 for the forces, phono3py 4.13 for three-phonon scattering and the Boltzmann equation, FourPhonon 1.3 for four-phonon scattering, and our own scripts for the sum over the three lowest branches, isotope scattering (by Tamura's formula), relaxations, force constants and T-matrix", "steps": ["The defect's spin and starting structure were taken from a separate search of ours in VASP, among several structures. By that search's energies in r²SCAN, set against HSE06's band edges, this is its stable charge for Fermi levels from 0 to 0.76 eV above the valence-band top, in a gap of 1.96 eV.", "It was relaxed in r²SCAN in supercells of 64 and 216 sites, and from r²SCAN's structure in HSE06 and in PBEsol in 64, each at that method's own lattice constants, in a uniform background charge. Since one k-point can distort a defect in the small supercell, r²SCAN relaxed it there with 4 symmetric ones, and the force that one alone then leaves was taken out of the other two methods' relaxations. Its distances and stretching constants are given for the large supercell in r²SCAN, and for the small one in the other two.", "In each of those, force constants were calculated for the guest and its first neighbours, and for any far-moved or spin-bearing atoms and their neighbours, by moves of ±0.02 Å, with symmetry used for equivalent atoms. HSE06 and PBEsol take the change from the small supercell to the large one from r²SCAN. Further out, to about 9 Å, the change in the force constants comes from the defect's strain and the pure crystal's third-order constants.", "Each phonon's rate of scattering is the T-matrix's, which holds to all orders for one defect in an endless crystal (after Mingo and others, 2010). It's averaged over the defect's orientations, multiplied by the concentration, and added to the phonon's other rates. A rate that is given for a frequency is a weighted mean over the phonons within about 12% of it, each scaled to it as the fourth power (or within about 20% and as the square, for the pure crystal's). So near a sharp resonance it can be far from the rate at that very frequency. Mass and bonds interfere, so their separate parts don't add up to the whole. A resonance here is a frequency at which one scattering channel's phase shift rises through an odd multiple of π/2, where that channel scatters as strongly as it can. It may be sharp or very broad, and is counted only if the shift goes on by at least 0.1π before it falls back. The shifts are found with the crystal's spectrum smoothed over about 0.2% of its highest frequency, so a resonance that needs a sharper feature of that spectrum, such as a flat band's edge, isn't counted. In 200 tests on coarser grids of frequencies and wavevectors, 96% gave the same result within 3%. In the others the lowest resonance moved by up to 60%, or was found on only one grid.", "The pure crystal was relaxed in each method, at 0 K and with no thermal expansion. HSE06's was relaxed in r²SCAN with the hybrid's change in the forces and stress added, as found in a supercell of 64 atoms.", "Its harmonic force constants come from moving each atom by ±0.02 Å, in r²SCAN in a supercell of 216 atoms. HSE06's and PBEsol's are those, plus the method's own difference from r²SCAN in 64 atoms. Each supercell has one k-point, away from Γ, and a cutoff of 420 eV. The dipoles' long-range part has VASP's Born charges in PBEsol, and the electronic permittivity in r²SCAN from our DFT code.", "Its third- and fourth-order constants were fitted to the forces in small, randomly shaken supercells, in r²SCAN and in PBEsol. HSE06 has no fit of its own. It takes r²SCAN's, with the third order multiplied by 1.04, the ratio of the two methods' cubic forces in one shaken supercell.", "The conductivity is the lattice's alone, with three-phonon, four-phonon and natural isotope scattering, and is a mean over directions unless one is named. Relaxation times were summed over a mesh of 29,791 wavevectors, except in the three lowest branches, which our own script summed over 6,000 distinct ones that crowd towards Γ. There the three- and four-phonon rates are interpolated, with the three-phonon ones near Γ calculated on meshes two and four times as fine. For longer waves than were calculated, both are taken to fall as the square of the frequency. What the full solution of the Boltzmann equation adds to the relaxation times' result was taken from a mesh of 9,261 wavevectors, and the tunnelling between branches was added."], "known_error": "This method missed our pass mark against measurements at 300 K. For 11 impurities that give few free carriers, r²SCAN's added thermal resistivity is typically off by a factor of 1.6, either way, where the mark was 1.5. The worst three are off by 2.5 to 3, and the conductivity itself typically by 22%. Of 21 pairs of their samples that differ clearly, 15 are in the right order. A twelfth impurity gave no result. No interstitial is in that check. It's much worse for dopants that give free carriers. For five in Si, 3C-SiC and GaN, the measured added resistivity is typically four times r²SCAN's, and can be far more, probably because the carriers' own scattering is left out. So these values aren't those of a crystal with that many free carriers. The change in the force constants is cut off beyond the nearest atoms, in every method alike. Against r²SCAN's own forces for a frozen sound wave, on ten dopants, that put the bonds' part of the scattering off by about 10% in the middle of the acoustic band, and by a typical factor of 1.5 (2.7 at worst) at the lowest frequencies tested, either way. Against published calculations of 12 defects, r²SCAN's added resistivity is within 40% for nine. For three shallow dopants it's about two to four times smaller than theirs, which we haven't explained."}, "results": {"r²SCAN": {"mean_conductivity_at_300_K_without_free_carriers_W_per_m_K": {"pure": 452, "1e17 per cm³": 451, "1e18 per cm³": 444, "1e19 per cm³": 389, "1e20 per cm³": 225, "1e21 per cm³": 90.5}, "defects_per_cm3_that_lower_it_by": {"a tenth": 6.7e+18, "half": 9.8e+19}, "with_1e20_defects_per_cm3": {"fall_at_300_K_percent": 50, "added_thermal_resistivity_at_300_K_m_K_per_kW": 2.2, "conductivity_at_300_K_with_part_of_the_scattering_W_per_m_K": {"the change of the bonds alone, as if the guest had no mass": 291}, "other_conductivities_W_per_m_K": {"at 200 K": {"pure": 903, "with_defects": 378}, "at 400 K": {"pure": 297, "with_defects": 168}, "at 600 K": {"pure": 177, "with_defects": 117}, "with boundaries that limit free paths to 20 nm, at 300 K": {"pure": 34.1, "with_defects": 25.7}, "with boundaries that limit free paths to 100 nm, at 300 K": {"pure": 105, "with_defects": 58.7}, "with boundaries that limit free paths to 1000 nm, at 300 K": {"pure": 272, "with_defects": 125}}, "below_which_half_of_the_heat_is_carried_by_relaxation_times_at_300_K": {"frequency_THz": {"pure": 5.7}, "free_path_nm": {"pure": 540}}, "mean_scattering_rates_of_phonons_at_300_K_per_ns": {"1.5 THz": {"by_the_defects": 0.044, "by_their_bonds_alone": 0.017, "in_the_pure_crystal": 2.3}, "2 THz": {"by_the_defects": 0.14, "by_their_bonds_alone": 0.054, "in_the_pure_crystal": 4.8}, "3 THz": {"by_the_defects": 0.84, "by_their_bonds_alone": 0.29, "in_the_pure_crystal": 7.2}, "4 THz": {"by_the_defects": 3.4, "by_their_bonds_alone": 1.1, "in_the_pure_crystal": 6.8}, "6 THz": {"by_the_defects": 36, "by_their_bonds_alone": 8.9, "in_the_pure_crystal": 15}, "8 THz": {"by_the_defects": 100, "by_their_bonds_alone": 59, "in_the_pure_crystal": 36}}}, "lowest_resonance": {"frequency_THz": 9.6}, "the_guest's_neighbours": [{"to": "4 B", "distance_Å": 2.06, "stretching_constant_eV_per_Å2": 8.7}, {"to": "6 P", "distance_Å": 2.39, "stretching_constant_eV_per_Å2": 6.4}], "principal_stiffnesses_against_moving_that_atom_alone_eV_per_Å2": {"Al": [20.0, 20.0, 20.0]}}, "HSE06": {"mean_conductivity_at_300_K_without_free_carriers_W_per_m_K": {"pure": 513, "1e17 per cm³": 512, "1e18 per cm³": 503, "1e19 per cm³": 433, "1e20 per cm³": 243, "1e21 per cm³": 98.7}, "defects_per_cm3_that_lower_it_by": {"a tenth": 5.7e+18, "half": 8.5e+19}, "with_1e20_defects_per_cm3": {"fall_at_300_K_percent": 53, "added_thermal_resistivity_at_300_K_m_K_per_kW": 2.2, "conductivity_at_300_K_with_part_of_the_scattering_W_per_m_K": {"the change of the bonds alone, as if the guest had no mass": 316}, "other_conductivities_W_per_m_K": {"at 200 K": {"pure": 1010, "with_defects": 410}, "at 400 K": {"pure": 339, "with_defects": 181}, "at 600 K": {"pure": 202, "with_defects": 127}, "with boundaries that limit free paths to 20 nm, at 300 K": {"pure": 35.3, "with_defects": 26.5}, "with boundaries that limit free paths to 100 nm, at 300 K": {"pure": 112, "with_defects": 61.3}, "with boundaries that limit free paths to 1000 nm, at 300 K": {"pure": 305, "with_defects": 132}}, "below_which_half_of_the_heat_is_carried_by_relaxation_times_at_300_K": {"frequency_THz": {"pure": 5.9}, "free_path_nm": {"pure": 550}}, "mean_scattering_rates_of_phonons_at_300_K_per_ns": {"1.5 THz": {"by_the_defects": 0.041, "by_their_bonds_alone": 0.015, "in_the_pure_crystal": 2.2}, "2 THz": {"by_the_defects": 0.14, "by_their_bonds_alone": 0.048, "in_the_pure_crystal": 4.2}, "3 THz": {"by_the_defects": 0.8, "by_their_bonds_alone": 0.27, "in_the_pure_crystal": 6.2}, "4 THz": {"by_the_defects": 3.2, "by_their_bonds_alone": 0.99, "in_the_pure_crystal": 6.6}, "6 THz": {"by_the_defects": 35, "by_their_bonds_alone": 8.8, "in_the_pure_crystal": 12}, "8 THz": {"by_the_defects": 100, "by_their_bonds_alone": 61, "in_the_pure_crystal": 32}}}, "lowest_resonance": {"frequency_THz": 9.9}, "the_guest's_neighbours": [{"to": "4 B", "distance_Å": 2.05, "stretching_constant_eV_per_Å2": 8.8}, {"to": "6 P", "distance_Å": 2.38, "stretching_constant_eV_per_Å2": 6.9}], "principal_stiffnesses_against_moving_that_atom_alone_eV_per_Å2": {"Al": [20.3, 20.3, 20.3]}}, "PBEsol": {"mean_conductivity_at_300_K_without_free_carriers_W_per_m_K": {"pure": 475, "1e17 per cm³": 474, "1e18 per cm³": 466, "1e19 per cm³": 403, "1e20 per cm³": 226, "1e21 per cm³": 91.7}, "defects_per_cm3_that_lower_it_by": {"a tenth": 5.9e+18, "half": 8.7e+19}, "with_1e20_defects_per_cm3": {"fall_at_300_K_percent": 52, "added_thermal_resistivity_at_300_K_m_K_per_kW": 2.3, "conductivity_at_300_K_with_part_of_the_scattering_W_per_m_K": {"the change of the bonds alone, as if the guest had no mass": 294}, "other_conductivities_W_per_m_K": {"at 200 K": {"pure": 938, "with_defects": 382}, "at 400 K": {"pure": 314, "with_defects": 169}, "at 600 K": {"pure": 187, "with_defects": 118}, "with boundaries that limit free paths to 20 nm, at 300 K": {"pure": 33.5, "with_defects": 25.1}, "with boundaries that limit free paths to 100 nm, at 300 K": {"pure": 104, "with_defects": 57.3}, "with boundaries that limit free paths to 1000 nm, at 300 K": {"pure": 280, "with_defects": 123}}, "below_which_half_of_the_heat_is_carried_by_relaxation_times_at_300_K": {"frequency_THz": {"pure": 5.5}, "free_path_nm": {"pure": 600}}, "mean_scattering_rates_of_phonons_at_300_K_per_ns": {"1.5 THz": {"by_the_defects": 0.049, "by_their_bonds_alone": 0.019, "in_the_pure_crystal": 2.5}, "2 THz": {"by_the_defects": 0.16, "by_their_bonds_alone": 0.061, "in_the_pure_crystal": 4.5}, "3 THz": {"by_the_defects": 0.98, "by_their_bonds_alone": 0.34, "in_the_pure_crystal": 5.9}, "4 THz": {"by_the_defects": 4.1, "by_their_bonds_alone": 1.3, "in_the_pure_crystal": 6.4}, "6 THz": {"by_the_defects": 50, "by_their_bonds_alone": 14, "in_the_pure_crystal": 13}, "8 THz": {"by_the_defects": 110, "by_their_bonds_alone": 76, "in_the_pure_crystal": 41}}}, "lowest_resonance": {"frequency_THz": 9.5}, "the_guest's_neighbours": [{"to": "4 B", "distance_Å": 2.05, "stretching_constant_eV_per_Å2": 8.7}, {"to": "6 P", "distance_Å": 2.38, "stretching_constant_eV_per_Å2": 6.6}], "principal_stiffnesses_against_moving_that_atom_alone_eV_per_Å2": {"Al": [19.8, 19.8, 19.8]}}}, "agreement": "At 300 K, 1e20 of these defects per cm³ lower the mean conductivity by 50% in r²SCAN, 53% in HSE06 and 52% in PBEsol. So the methods agree closely on the added resistivity, whose largest value is 1.07 times the smallest. The lowest resonance is at 9.6 THz in r²SCAN, 9.9 THz in HSE06 and 9.5 THz in PBEsol.", "structure": {"host": {"cell_in_Å": {"r²SCAN": {"a": 4.532}, "HSE06": {"a": 4.516}, "PBEsol": {"a": 4.521}}, "sites_in_r²SCAN": [["B", "4a", 0.0, 0.0, 0.0], ["P", "4c", 0.25, 0.25, 0.25]], "starting_structure": "a measured one from the Crystallography Open Database"}, "the_guest's_place_in_r²SCAN_as_fractions_of_the_cell": [0.25, 0.25, 0.75], "nearby_atoms_in_r²SCAN_in_Å_from_the_guest_with_x_along_a_and_y_in_the_plane_of_a_and_b": [["Al", 0.0, 0.0, 0.0], ["B", 1.19, 1.19, 1.18], ["B", -1.18, 1.19, -1.19], ["B", 1.19, -1.18, -1.19], ["B", -1.19, -1.19, 1.19], ["P", 0.0, 0.0, 2.39], ["P", -2.39, 0.0, 0.0], ["P", 0.0, 2.39, 0.0], ["P", 0.0, -2.39, 0.0], ["P", 2.39, 0.0, 0.0], ["P", 0.0, 0.0, -2.39]]}, "notes": {"on all the methods": ["These values are for this defect alone, spread at random, with no clusters or precipitates. The higher concentrations may be far more than the crystal can dissolve.", "A charged defect comes with free carriers or with other defects that balance its charge, and their own scattering is left out, as is any heat that carriers conduct. For a shallow dopant, the free carriers can scatter more than the dopant does.", "Spin–orbit coupling is left out.", "In r²SCAN, the added resistivity at 1e20 per cm³ changes by 0.15% without the finest mesh of wavevectors, by relaxation times.", "In the small supercell, one k-point leaves a force of up to 0.14 eV/Å in r²SCAN on the structure that was relaxed with several. So the defect feels its periodic images strongly there, and the other methods' differences from r²SCAN are less sure.", "The pure crystal's own force constants and scattering rates were calculated once beforehand, in 77 core-hours, which the runs below leave out.", "VASP prints its BRMIX warning once in a charged cell's first, rough run, since that starts from neutral atoms' density. That one is harmless."]}, "run_times": ["r²SCAN relaxation in VASP (65 atoms): 199 s on 32 vCPUs (Intel Xeon).", "r²SCAN relaxation in VASP, 2 runs (65 to 217 atoms): 37 to 792 s each on 16 vCPUs (AMD EPYC).", "r²SCAN force constants in VASP, 4 runs (65 to 217 atoms): 265 to 1,094 s each on 16 vCPUs (AMD EPYC, Intel Xeon).", "the change in the force constants, and the supercell's stability, 4 runs: 1 to 2 s each on 4 vCPUs (AMD EPYC, Intel Xeon).", "the T-matrix, and the Boltzmann equation in phono3py, 3 runs: 250 to 673 s each on 16 vCPUs (AMD EPYC, Intel Xeon).", "the scattering's phase shifts, for any resonances, 3 runs: 73 to 84 s each on 16 vCPUs (AMD EPYC).", "HSE06 relaxation in VASP (65 atoms): 185 s on 16 vCPUs (AMD EPYC).", "HSE06 force constants in VASP (65 atoms): 803 s on 16 vCPUs (Intel Xeon).", "PBEsol relaxation in VASP (65 atoms): 41 s on 16 vCPUs (Intel Xeon).", "PBEsol force constants in VASP (65 atoms): 130 s on 16 vCPUs (AMD EPYC)."]}